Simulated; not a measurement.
{"formula": "C7H12O4", "space_group": "P-1", "property": "refractive index and optical absorption", "method": {"name": "r²SCAN+rVV10 by independent particles, moved to HSE06's gap, without excitons, local fields, phonons or spin–orbit coupling", "program": "dft", "known_error": "In our tests on three crystals of molecules or rare-gas atoms the refractive index was 6 to 9% too high, partly because their relaxed cells are denser than the measured ones."}, "notes": ["Local fields, which are strong in a molecule or a molecular ion, would lower the index most along its bonds, and can halve the birefringence, though they hardly changed a carbonate's.", "The onsets rest on HSE06's gap, which is too narrow in such crystals, and leave out excitons, which lower a real edge and so take back much of that error, or reverse it. In our two tests, that gap lay 0.3 and 0.4 eV above the measured edge of absorption.", "Coordinates of k are in the reciprocal axes of the conventional cell.", "The remaining notes are on the crystal's structure and ground state.", "In a crystal of molecules, the gap in r²SCAN+rVV10 was typically 35 to 45% narrower than by G₀W₀ in our tests."], "structure": {"cell": {"a": 6.72, "b": 6.7, "c": 8.303, "alpha": 82.55, "beta": 84.46, "gamma": 79.72}, "sites": [["C", "2i", -0.0095, 0.2193, 0.2284], ["C", "2i", 0.0286, 0.373, 0.3367], ["C", "2i", 0.1526, 0.9154, 0.6827], ["C", "2i", 0.1665, 0.5181, 0.2483], ["C", "2i", 0.1903, 0.0968, 0.1631], ["C", "2i", 0.3279, 0.2413, 0.0722], ["C", "2i", 0.3571, 0.4009, 0.1748], ["H", "2i", 0.0907, 0.6997, 0.8762], ["H", "2i", 0.1009, 0.2898, 0.4437], ["H", "2i", 0.1143, 0.5387, 0.6201], ["H", "2i", 0.0877, 0.6139, 0.1484], ["H", "2i", 0.1618, 0.9931, 0.0802], ["H", "2i", 0.2021, 0.62, 0.3298], ["H", "2i", 0.2836, 0.1439, 0.6996], ["H", "2i", 0.2667, 0.0057, 0.2652], ["H", "2i", 0.2555, 0.3217, 0.9637], ["H", "2i", 0.4526, 0.3911, 0.6689], ["H", "2i", 0.4623, 0.7707, 0.4542], ["H", "2i", 0.4761, 0.1597, 0.032], ["O", "2i", 0.1858, 0.0586, 0.7666], ["O", "2i", 0.2323, 0.8931, 0.5459], ["O", "2i", 0.4146, 0.2923, 0.6046], ["O", "2i", 0.4739, 0.5695, 0.802]], "relaxed_in": "r²SCAN+rVV10", "starting_structure": "a measured one from the Crystallography Open Database"}, "values": {"refractive_index_at_long_wavelengths": 1.59, "electronic_permittivity": 2.53, "refractive_index_at_589_nm": 1.61, "refractive_index_at_589_nm_by_polarisation": {"at 47° from b": 1.54, "at 32° from c": 1.63, "at 29° from a": 1.64}, "birefringence_at_long_wavelengths": 0.101, "birefringence_at_589_nm": 0.105, "abbe_number": 64, "onset_of_direct_absorption_at_1_per_μm_eV": 5.7, "onset_above_band_gap_eV": 0.12, "onset_of_direct_absorption_at_10_per_μm_eV": 7.35, "direct_absorption_at_589_nm_per_μm": 0, "efficiency_of_an_ideal_solar_cell_0.5_μm_thick_by_direct_absorption_percent": 0.0}, "ground_state": {"method": "r²SCAN+rVV10", "program": "dft", "energy_above_hull_meV_per_atom": 111, "magnetic_order": "none"}, "notes_on_the_results": {"notes": ["Every transition is moved up by 1.36 eV, which makes the least direct gap 5.65 eV, as in HSE06. The band gap in HSE06 is 5.58 eV, and without phonons nothing is absorbed between the two.", "The transition across r²SCAN+rVV10's least direct gap, at a point near k = (0.32, 0.11, 0.32), is forbidden or nearly so: its Kane energy 2|p|²/m is under 0.01 eV. The first transition at that point whose mean Kane energy is 1 eV or more lies 2.58 eV higher.", "Some polarisation reaches 1 per μm at 5.66 eV, and each has done so by 6.00 eV. But they don't all reach it at once until 7.04 eV.", "Up to 13 eV, the mean ε₂, smoothed by 0.1 eV, has a peak of 3.1 at 8.5 eV.", "The remaining notes are on the crystal's structure and ground state.", "Its volume ends 10% smaller and its cell's b ends 7% shorter than in the measured structure from which it began. The calculation leaves out thermal and zero-point expansion."]}, "run_times": {"this_property": ["HSE06 single point with band energies (46 atoms, 18 k-points, bands at 9 k-points): 55 s on 16 vCPUs (Intel Xeon).", "r²SCAN+rVV10 single point with independent-particle optics (46 atoms, 60 k-points, 162 bands, k·p interpolation between the k-points): 39 s on 16 vCPUs (Intel Xeon).", "r²SCAN+rVV10 single point with independent-particle optics (46 atoms, 60 k-points, 1 k-point for the optics, 65 empty bands): 22 s on 16 vCPUs (Intel Xeon).", "Together these used 31 vCPU-minutes."]}}